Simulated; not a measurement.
{"formula": "AgBi2RhO6", "space_group": "R3", "property": "Pockels effect", "method": {"name": "r²SCAN perturbation theory for χ⁽²⁾, the Raman tensors, the Born charges and the vibrations at Γ, in a clamped cell at 0 K and at low optical frequency", "program": "The DFT code, with our own scripts for combining those by Veithen, Gonze and Ghosez's formula", "known_error": "The error of these figures isn't known, since our tests against measurement counted no such run."}, "notes": ["Where a cation has a lone pair, as Pb, Bi and Sn can, r²SCAN can greatly overstate the polar distortion, as it did in PbTiO₃ and Sn₂P₂S₆.", "The values leave out spin–orbit coupling.", "The remaining notes are on the crystal's structure and ground state.", "r²SCAN puts Cu's and Ag's filled d levels too high, so such a compound's gap is typically 0.8 to 1.5 eV too narrow, and can close."], "caution": "Some of these results are doubtful; see the notes after them.", "values": {"largest_r_pm_per_V": null, "largest_n3r_pm_per_V": null, "largest_n3r_over_the_permittivity_along_the_field_pm_per_V": null}, "structure": {"cell": {"a": 5.596, "c": 15.588}, "sites": [["Ag", "3a", 0, 0, 0], ["Bi", "3a", 0, 0, 0.2132], ["Bi", "3a", 0, 0, 0.7342], ["Rh", "3a", 0, 0, 0.5323], ["O", "9b", 0.0389, 0.3452, 0.1304], ["O", "9b", 0.0615, 0.6874, 0.2769]], "relaxed_in": "r²SCAN", "starting_structure": "a calculated one from the Alexandria database"}, "ground_state": {"method": "r²SCAN", "program": "dft", "energy_above_hull_meV_per_atom": 61, "magnetic_order": "none"}, "notes_on_the_results": {"notes": ["This run failed a check, so its figures are only in these notes, as calculated, and aren't given as values. In r²SCAN the gap is only 0.29 eV, under our limit of 0.3 eV, below which a response of third order may be far off. In r²SCAN the least direct gap is only 0.29 eV, under our limit of 0.7 eV, below which a response of third order depends strongly on the gap, and may not be converged. In r²SCAN the least direct gap is only 0.29 eV, under our limit of 0.3 eV, below which the response to a field may not be converged.", "The electrons' response keeps r²SCAN's own gap, which is about 0.3 eV on its k-mesh, though a mesh can miss the band edges. The cell is clamped, as above its acoustic resonances, so the part that a piezoelectric strain adds is left out.", "r in pm/V, with its electrons' and its ions' parts in brackets, and x along a and z along c: r₃₃ = −36.2 (−38.9, +2.75), r₂₂ = −8.72 (−9.12, +0.39), r₅₁ = −8.66 (−8.74, +0.09), r₁₃ = −3.26 (−5.13, +1.87), r₁₁ = −2.99 (−3.37, +0.38), r₄₁ = +0.66 (0.00, +0.66), and symmetry gives the rest.", "The largest coefficient for any polarisation of the light and direction of the field is 36.2 pm/V, for light polarised along c and a field along c. The clamped permittivity along that field is 36.9.", "Of that coefficient, taken as positive, the electrons give +38.9 pm/V and the ions −2.75. The ions' largest parts come from the vibrations at 53 cm⁻¹ (+9.72 pm/V, with its kinetic energy 72% on Ag and 12% on Bi), 398 cm⁻¹ (−7.07 pm/V, with 91% on O) and 126 cm⁻¹ (−4.40 pm/V, with 87% on Bi).", "The electrons' refractive index n at low frequency is 4.734 for light polarised across c and 3.628 along it. A field E changes the refractive index n by −n³rE/2.", "The product n³r reaches 1727 pm/V, for about the same light and field as r.", "The ratio of n³r to the clamped permittivity along the field reaches 46.7 pm/V, for about the same light and field as r."]}, "run_times": {"this_property": ["r²SCAN DFPT Raman tensors and χ⁽²⁾ with their ground state (10 atoms, 4×4×4 k-mesh, 8×8×8 k-mesh for the density and further k-points of its own for the field's response): 7.5 min on 16 vCPUs (Intel Xeon).", "r²SCAN DFPT Γ-point phonons, permittivity and Born charges with their ground state (10 atoms, 320 k-points, further k-points of its own for the field's response): 4.0 min on 16 vCPUs (Intel Xeon).", "Together these used 3.1 vCPU-hours."]}}